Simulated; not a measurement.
{"formula": "PuO2(SO4)", "space_group": "P2_1/c", "property": "magnetic ground state among collinear orders", "method": {"name": "r²SCAN+U (U = 1 eV on Pu)", "program": "dft", "known_error": "Our tests don't give its error for the magnetic order of a compound of Np or Pu, and it can choose the wrong order, or give one to a crystal that really has none."}, "notes": ["The moments are spins alone, and a site's is that within a sphere whose radius is about 0.4 of its atom's shortest bond.", "A label such as O1 counts that element's sites, in the structure's order.", "The values with spin–orbit coupling rest on a further run, with no atom moved and the spins started along c. All the others leave it out. A small change in an actinide's spin doesn't show that the coupling matters little.", "The moments on plutonium are the spins alone, without the orbital moment, which opposes the spin and is usually as large or larger. The real moments on plutonium, and their order, may be quite different, or they may vanish."], "caution": "Some of these results are doubtful; see the notes after them.", "structure": {"cell": {"a": 6.714, "b": 7.124, "c": 11.431, "beta": 106.39}, "sites": [["Pu", "4e", 0.1864, 0.208, 0.3286], ["S", "4e", 0.2747, 0.5527, 0.1086], ["O", "4e", 0.0683, 0.4678, 0.7268], ["O", "4e", 0.1254, 0.7021, 0.1145], ["O", "4e", 0.3045, 0.1214, 0.9311], ["O", "4e", 0.2183, 0.1244, 0.6586], ["O", "4e", 0.2674, -0.0238, 0.4794], ["O", "4e", 0.4851, 0.6088, 0.1792]], "relaxed_in": "r²SCAN+U (U = 1 eV on Pu)", "starting_structure": "a guess, made by putting other elements into another crystal's structure, and relaxing or resizing it with learned potentials"}, "values": {"magnetic_order": "ferromagnetic", "kind_of_order_is_decided_in_this_method": false, "net_moment_μB_per_formula_unit": 2.0, "magnetisation_T": 0.18, "site_moments_μB": {"Pu": 1.63, "O1": -0.11, "O3": -0.12}, "with_spin_orbit": {"sizes_of_spin_moments_μB": {"Pu": 1.5}, "net_spin_moment_μB_per_formula_unit": 1.86}, "without_it_on_the_same_k_points": {"sizes_of_spin_moments_μB": {"Pu": 1.63}, "net_spin_moment_μB_per_formula_unit": 2.0}, "list_of_orders": [{"order": "parallel spins", "energy_meV_per_magnetic_atom": 0}, {"order": "spins opposed in none of the Pu–Pu pairs at 4.43 Å, none at 5.71 Å and all at 5.75 Å", "energy_meV_per_magnetic_atom": 0.1}, {"order": "spins opposed in none of the Pu–Pu pairs at 4.43 Å, all at 5.71 Å and none at 5.75 Å", "energy_meV_per_magnetic_atom": 0.1}, {"order": "spins opposed in none of the Pu–Pu pairs at 4.43 Å, all at 5.71 Å and all at 5.75 Å", "energy_meV_per_magnetic_atom": 0.1}, {"order": "spins opposed in all of the Pu–Pu pairs at 4.43 Å, none at 5.71 Å and none at 5.75 Å", "energy_meV_per_magnetic_atom": 0.4}]}, "ground_state": {"method": "r²SCAN+U", "program": "dft", "energy_above_hull_meV_per_atom": 0}, "notes_on_the_results": {"notes": ["By their coarse meshes of k-points, the list's energies can be several meV off.", "The lowest orders that were compared lie within 1 meV per magnetic atom of each other, so in this method the crystal would order only below about 10 K, if at all, unless other pairs of spins couple more strongly.", "The crystal's relaxation moved far from the starting structure.", "The magnetic order is undecided, since the lowest states are too close to rank with confidence. One of them has opposed spins and no net moment, and the values are for another.", "This is the lowest state found from 14 collinear starts. The list's distances and energies, per Pu, are from rougher runs with fewer k-points, on the structure relaxed from parallel spins. With the full k-points, and relaxed only where that promised a gain, the best other state (spins opposed in none of the pairs at 4.43 Å, all at 5.71 Å and all at 5.75 Å) lies within 0.1 meV per Pu of it. The gap depends on the order: in r²SCAN+U and on the same k-points, another state, with opposed spins and no net moment, has a gap that is 0.06 eV wider. The list leaves out further states, from +0.2 up.", "The electrons with a U may settle in several states, and this is the lowest that a search found in this cell."]}}